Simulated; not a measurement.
{"formula": "HgSO4", "space_group": "Pmn2_1", "property": "the formation energy and the cohesive energy", "method": {"name": "the RPA on formation and cohesion, starting from the crystal as relaxed in r²SCAN", "program": "VASP 6.6.1", "as_run": ["VASP calculated the energy by the RPA, with exact exchange, on r²SCAN's orbitals, for the structure that r²SCAN relaxed, and moved no atom."], "by_quantity": ["formation energy, cohesive energy: RPA"], "in_general": "Exact exchange plus correlation in the random-phase approximation (RPA), on r²SCAN's orbitals, for the relaxed crystal, its elements and most free atoms, without vibrations. It takes metals and magnets. In our tests it missed 41 measured formation enthalpies by 0.05 eV per atom on average, and r²SCAN by 0.07. Twelve light insulators' cohesive energies were 0.1 to 0.4 eV per atom below the measurements in Goldzak et al. (2022). VASP gives the exchange and correlation energies. In a second check, our DFT code repeats them for the crystal and most elements, but no free atom. Our own scripts combine and extrapolate runs with several cutoffs, k-meshes, boxes and frozen cores.", "caveats": ["In our tests the RPA bound most nonmagnetic oxides and fluorides too weakly, usually by under 0.1 eV per atom, and at worst by about 0.2.", "The error is judged from the changes with the k-mesh and from tests against a second program. The cohesive energy's error also has an allowance for the free atoms, which is largest, and partly a guess, for an open d shell. Both errors leave out the RPA's own error.", "The RPA's orbitals, r²SCAN's and not PBEsol's, were chosen here partly because they matched measured energies and volumes slightly better, in tests that may have included this crystal."]}, "notes": ["VASP calculated the energy by the RPA, with exact exchange, on r²SCAN's orbitals, for the structure that r²SCAN relaxed, and moved no atom.", "The error is judged from the changes with the k-mesh and from tests against a second program. The cohesive energy's error also has an allowance for the free atoms, which is largest, and partly a guess, for an open d shell. Both errors leave out the RPA's own error. Between two forms of one formula the elements cancel, which usually leaves an error of 0.01 to 0.025 eV per atom. The calculations went as far as 30 k-points for HgSO₄, with reduced cutoffs on the finest mesh."], "structure": {"cell": {"a": 6.627, "b": 4.797, "c": 4.849}, "sites": [["Hg", "2a", 0, 0.1758, 0], ["S", "2a", 0, 0.6768, 0.4889], ["O", "2a", 0, 0.3734, 0.4345], ["O", "2a", 0, 0.7145, 0.7909], ["O", "4b", 0.1775, 0.8139, 0.3566]], "relaxed_in": "r²SCAN", "starting_structure": "a measured one from the Crystallography Open Database"}, "values": {"formation_energy_by_the_RPA_in_eV_per_atom": -1.12, "cohesive_energy_by_the_RPA_in_eV_per_atom": 3.28}, "notes_on_the_results": {"notes": ["Formation energy by the RPA: −1.12 ± 0.03 eV per atom, from solid Hg (space group R-3m), orthorhombic S₈ (space group Fddd) and O₂ molecules, whose energies were found beforehand. That form of S is over our size limit for this set-up of the RPA, so its energy is taken as that of rhombohedral S₆ (space group R-3), less the 40 meV per atom by which r²SCAN+rVV10 puts that above it. Solid Hg and S are as r²SCAN+rVV10 relaxed them.", "r²SCAN itself gives a formation energy of −1.135 eV per atom. In our tests the RPA bound most nonmagnetic oxides and fluorides too weakly, usually by under 0.1 eV per atom, and at worst by about 0.2.", "Cohesive energy by the RPA: 3.28 ± 0.05 eV per atom, from free atoms, without zero-point motion. For comparison, it gives 0.40 for solid Hg, 2.73 for orthorhombic S₈ and 2.46 for O₂ molecules, in eV per atom.", "r²SCAN itself gives a cohesive energy of 3.60 eV per atom. On the same structure as the RPA, exact exchange alone gives 1.4 eV per atom."], "on_the_method": {"uncertainty_of_the_calculation": {"formation energy": "0.03 eV per atom", "cohesive energy": "0.05 eV per atom"}}}, "run_times": {"this_calculation": ["Choice of k-meshes: 2 s on 4 vCPUs (AMD EPYC).", "VASP, r²SCAN ground state, 4 runs (12 atoms): from 18 s (4 k-points) to 2.6 min (432 k-points) on 16 vCPUs (AMD EPYC), summing to 3.8 min.", "VASP, RPA@r²SCAN total energy with its ground state (12 atoms, 4 k-points, 540 eV cutoff, all bands, 360 eV response cutoff): 30 min on 32 vCPUs (Intel Xeon).", "VASP, RPA@r²SCAN total energy at reduced cutoffs with its ground state (12 atoms, 4 k-points, 400 eV cutoff, bands to 220 eV, 150 eV response cutoff): 2.1 min on 16 vCPUs (AMD EPYC).", "VASP, RPA@r²SCAN total energy at reduced cutoffs with its ground state, 2 runs (12 atoms, 400 eV cutoff, bands to 220 eV, 150 eV response cutoff): 9.9 min (18 k-points) and 12 min (30 k-points) on 32 vCPUs (AMD EPYC).", "Together these used 29 vCPU-hours."]}}